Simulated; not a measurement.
{"formula": "Cs3RbK2As2", "space_group": "P3m1", "property": "spin–orbit splittings at the band edges", "method": {"name": "r²SCAN with spin–orbit coupling", "program": "dft", "known_error": "In our tests on 11 semiconductors with no atom heavier than tellurium, r²SCAN's split-off energies were typically 5% under the measured ones (in Carrier and Wei, arXiv:cond-mat/0403409), while its gaps are usually too narrow, and its spin splittings have had only one test against measurement (Sakano et al., arXiv:1205.3005)."}, "notes": ["The bands, and so the gap, were made self-consistent with spin–orbit coupling, with no atom moved."], "caution": "The crystal's structure or ground state is in some doubt; see the notes after the results.", "structure": {"cell": {"a": 5.871, "c": 11.281}, "sites": [["Cs", "1a", 0, 0, 0], ["Cs", "1a", 0, 0, 0.3325], ["Cs", "1b", "1/3", "2/3", 0.5037], ["Rb", "1b", "1/3", "2/3", 0.8351], ["K", "1c", "2/3", "1/3", 0.1609], ["K", "1c", "2/3", "1/3", 0.6717], ["As", "1a", 0, 0, 0.6713], ["As", "1b", "1/3", "2/3", 0.1632]], "relaxed_in": "r²SCAN+rVV10", "starting_structure": "a calculated one from the Open Quantum Materials Database"}, "values": {"r²SCAN_gap_without_the_coupling_eV": 0.41, "r²SCAN_gap_with_the_coupling_eV": 0.41, "valence_top_at": "M", "conduction_bottom_at": "Γ", "valence_spin_splitting_meV": 0, "valence_spin_splitting_coefficient_α_eV_Å": "under 0.05", "conduction_spin_splitting_meV": 0, "conduction_spin_splitting_coefficient_α_eV_Å": "under 0.05"}, "ground_state": {"method": "r²SCAN+rVV10", "program": "dft", "energy_above_hull_meV_per_atom": 3, "magnetic_order": "none"}, "notes_on_the_results": {"notes": ["Without the coupling, neither edge is a threefold level that lies clear of the other bands, so no split-off energy is given.", "Spins at the valence edge: the band's two branches lie within 1 meV of each other. Near M they have no splitting that is linear in k, or one with a coefficient under 0.05 eV Å. The fit gives about 0.048, which is too small to be resolved here.", "Spins at the conduction edge: the band's two branches lie within 1 meV of each other. Near Γ they have no splitting that is linear in k, or one with a coefficient under 0.05 eV Å. The fit gives about 0.022, which is too small to be resolved here.", "The remaining notes are on the crystal's structure and ground state.", "In r²SCAN+rVV10, a gap as narrow as this crystal's is often half the real one, or less."]}, "run_times": {"this_property": ["r²SCAN single point, 2 runs (8 atoms): 7 s (36 k-points) and 17 s (196 k-points) on 4 vCPUs (Intel Xeon).", "r²SCAN single point with band energies (8 atoms, 81 k-points, bands at 77 k-points): 11 s on 16 vCPUs (Intel Xeon).", "r²SCAN single point with band energies (8 atoms, 81 k-points, bands at 26 k-points): 19 s on 4 vCPUs (Intel Xeon).", "r²SCAN+SOC single point with band energies (8 atoms, 75 k-points, with a search for the band edges over many further k-points): 38 s on 16 vCPUs (Intel Xeon).", "Together these used 16 vCPU-minutes."]}}